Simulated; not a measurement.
{"material": "perovskite SrTiO₃ with 1 In for Ti and 1 F for O in 8 formula units, in the lowest arrangement found, stress-free", "wanted": "its permittivity, soft modes and gap, as a capacitor's dielectric", "series": ["perovskite SrTiO₃ with 1 M for Ti and 1 F for O in 8 formula units, in the lowest arrangement found, stress-free: M changes", "perovskite SrTiO₃ with 1 In for Ti in 8 formula units, made neutral, in the lowest arrangement found, stress-free: what makes it neutral changes", "perovskite SrTiO₃ with n times 1 In for Ti and 1 F for O, in the lowest arrangement found, stress-free: the share changes", "perovskite ATiO₃ with 1 In for Ti and 1 F for O in 8 formula units, in the lowest arrangement found, stress-free: A changes", "perovskite SrMO₃ with 1 In for M and 1 F for O in 8 formula units, in the lowest arrangement found, stress-free: M changes"], "method": "Plane-wave PAW DFT in VASP 6.6.1 (a patched build, r10), at 0 K and without spin, in a neutral periodic cell, Sr₈Ti₇InO₂₃F. It has a cutoff of 600 eV, mostly the GW potentials, a correction for Pulay stress, and 8 k-points, moved a quarter of a step off Γ. The learned potential PET-MAD relaxed all 3 distinct arrangements of the added and missing atoms. It then searched for distortions from 40 shaken starts, and PBEsol relaxed its lowest 3 minima and went on from the lowest. Each functional relaxed the atoms and the lattice itself, and went on downhill wherever a vibration at Γ was unstable, alone or with a strain, whose stiffness was taken from the learned potential. So only distortions with this cell's period were tried. Force constants are by central differences: along all 117 directions in PBEsol, and along the soft and polar ones (23 in r²SCAN+rVV10 and 22 in the LDA) in the others, with PBEsol's between the rest. Optical permittivities and Born charges are by perturbation theory, which VASP doesn't have for meta-GGAs. So each permittivity that is labelled r²SCAN+rVV10 has that functional's structure and forces, but PBEsol's optical part and Born charges on that structure. For fields of 1 MV/cm, the atoms are relaxed at fixed strain under the field's forces on their zero-field Born charges, with the symmetry that the field leaves. Gaps are on a finer mesh through Γ. A hybrid's is for the r²SCAN+rVV10 structure, as PBEsol's gap there plus the hybrid's change from it on a coarse mesh. The dielectric-dependent hybrid is PBE0 with its share of exact exchange set to 1 over PBEsol's mean optical permittivity there.", "definitions": "Permittivities are relative and at fixed strain, for one domain with classical ions at 0 K, and have no part from moving walls, hopping defects or carriers. a, b and c are the conventional axes of the ideal perovskite structure, as this cell deforms them. Where it shears them, values along a, b and c are along the three perpendicular directions that lie nearest to them. A mean is a third of the trace. A numerical range is for every force constant being 0.1 eV/Å² stiffer or softer, and a permittivity is given as over a value where a direction that carries a dipole is too flat to resolve. The permittivity between two fields is the change in electric displacement over the change in field, each applied to the relaxed cell. An axis's soft mode is the lowest transverse vibration that gives at least a tenth of the ions' permittivity along it, or else the one that gives most. Where several give about a tenth, a slight change in the forces can change which that is. A negative frequency is an imaginary one. A polar distortion is one that allows a polarisation which the ions on their ideal sites wouldn't, and may be only a dopant's off-centring. Shifts are from the nearest ideal sites, less the anions' mean shift. Their polarisation has no part from the electrons, and includes that of the atoms that move around a dopant or vacancy, which isn't ferroelectricity. Space groups hold within 0.012 Å, and coordinations are Hoppe's effective ones. A cell's framework is the bonds of the cations on Ti's sites, up to 1.3 times each one's mean length. The cell counts as its phase while it keeps most of the ideal framework's bonds, gains few others, and keeps roughly its shape, so it may be tilted, distorted, or rebuilt around a dopant.", "known_errors": ["Against measurements, where the first method is judged by marks that were set beforehand. In these checks alone, a cell with any polar distortion counts as having a 1/ε of 0, since none of the measured crystals is ferroelectric.", "1/ε of titanates and KTaO₃ at room temperature, in r²SCAN+rVV10, PBEsol and the LDA: 5 values are off by a mean 46%, 61% and 32%, or with signs −43%, −61% and −12% (mark 20%). That misses. Scored again afterwards, with each polar cell's own permittivity: 5 values are off by a mean 36%, 42% and 32%, or with signs −33%, −41% and −12%.", "1/ε of rutile, titanates and BaZrO₃ under 50 K, in r²SCAN+rVV10, PBEsol and the LDA: 6 values are off by a mean 32%, 49% and 31%, or with signs −27%, −49% and −2.7% (mark 20%). That misses.", "1/ε between undoped oxides or their axes, in r²SCAN+rVV10, PBEsol and the LDA: 20 changes are off by 23%, 24% and 26% of their mean size (mark 50%); the sign is right in 20, 20 and 20 of 20 (mark 80%). That passes. Scored again afterwards, with each polar cell's own permittivity: 20 changes are off by 24%, 26% and 26% of their mean size; the sign is right in 20, 19 and 20 of 20.", "1/ε with doping or alloying, in rutile, perovskites and MgO, where Al in rutile has only a sign, in r²SCAN+rVV10, PBEsol and the LDA: 7 changes are off by 132%, 122% and 136% of their mean size (mark 50%); the sign is right in 8, 5 and 7 of 10 (mark 80%). That misses. Scored again afterwards, with each polar cell's own permittivity: 7 changes are off by 62%, 72% and 63% of their mean size; the sign is right in 8, 6 and 7 of 10.", "Whether a crystal, alloy or strained film is ferroelectric when cold, in r²SCAN+rVV10, PBEsol and the LDA: it's right in 17, 15 and 17 of 19 (mark 80%). That passes.", "SrTiO₃'s permittivity between ±1 MV/cm at room temperature, from a fit that is probably extrapolated, and which of two directions in rutile a field lowers more, in r²SCAN+rVV10, PBEsol and the LDA: 1 value is off by 39%, 54% and 17%, or with signs 39%, 54% and 17% (mark 30%); the sign is right in 1, 1 and 1 of 1 (mark 100%). That misses.", "Undoped oxides' soft modes at room temperature, in r²SCAN+rVV10, PBEsol and the LDA: 11 values are off by a mean 17%, 27% and 15%, or with signs −14%, −27% and −9% (mark 15%). That misses.", "Undoped oxides' lattice constants at room temperature, in r²SCAN+rVV10, PBEsol and the LDA: 12 values are off by a mean 0.2%, 0.3% and 1.2%, or with signs −0.2%, −0.3% and −1.2% (mark 0.5%). That passes.", "Undoped oxides' optical permittivity, which for the first method is PBEsol's on its structure, in r²SCAN+rVV10, PBEsol and the LDA: 7 values are off by a mean 15%, 16% and 15%, or with signs 15%, 16% and 15% (mark 10%). That misses.", "Undoped oxides' gaps, mostly optical ones, in HSE06, the dielectric-dependent hybrid, r²SCAN+rVV10, PBEsol and the LDA: 18 values are off by a mean 8%, 6%, 29%, 42% and 40%, or with signs −2.6%, 3.0%, −29%, −42% and −40% (mark 10%); 11 changes are off by 38%, 20%, 38%, 48% and 43% of their mean size (mark 50%); the sign is right in 10, 11, 10, 9 and 10 of 11 (mark 80%). That passes.", "Undoped SrTiO₃ is slightly ferroelectric here in r²SCAN+rVV10 and PBEsol, but not in the LDA, so a change that undoes this can raise its permittivity. The real crystal isn't polar even when cold, because of its ions' quantum motion, which is left out here.", "A ferroelectric cell's permittivity is that of one frozen domain. So a dopant or strain that makes it more polar can lower it here, and yet raise it at room temperature, by bringing the Curie point nearer. No such permittivity has a check against measurements.", "A finer k-mesh moved a soft mode's force constant by up to 0.1 eV/Å² in rutile, anatase and SrTiO₃, which is about 3% of a permittivity of 100, and 30% of one of 1,000. Equivalent axes can differ by as much. Four cases were repeated whole on finer meshes, which moved their gaps by under 1%.", "In the first 63 repeats in Quantum ESPRESSO, with other potentials, PBEsol's 1/ε differed by a median 3%. Soft crystals differed more: KTaO₃'s permittivity was about 330 here and 2,500 there, and BaO's 109 and 75.", "A doped cell is one arrangement, and not an average over them. So the arrangement, and the cell's shape, can decide the sign of a change, and of a trend with the share.", "The learned potential slightly favours polar forms. Of the first 135 cells that were searched again from another seed, two ended lower, by 1 and 4 meV per formula unit. "], "doubts": ["Some of these results are doubtful; see the notes after them."], "static_permittivity_along_a_b_c": {"r²SCAN+rVV10": [117, 69.8, 158], "PBEsol": [97.4, 60.8, 117], "LDA": [119, 91.3, 155]}, "mean_static_permittivity": {"r²SCAN+rVV10": 115, "PBEsol": 91.9, "LDA": 122}, "principal_static_permittivities": {"r²SCAN+rVV10": [67.8, 118, 159], "PBEsol": [59.9, 97.8, 118], "LDA": [91.1, 115, 159]}, "optical_permittivity_along_a_b_c": {"PBEsol on the r²SCAN+rVV10 structure": [5.62, 5.37, 5.66], "PBEsol": [5.57, 5.32, 5.61], "LDA": [5.7, 5.49, 5.74]}, "along c (the most polarisable axis in PBEsol)": {"static_permittivity's_numerical_range": {"r²SCAN+rVV10": [142, 188], "PBEsol": [107, 135], "LDA": [139, 186]}, "permittivity_between_fields_of_±1_MV_per_cm": {"r²SCAN+rVV10": 194, "PBEsol": 207, "LDA": 179}, "polarisation_gained_in_each_field_uC_per_cm2": {"r²SCAN+rVV10": [7.99, 26.21], "PBEsol": [6.91, 29.53], "LDA": [8.44, 23.05]}, "energy_stored_in_each_field_J_per_cm3": {"r²SCAN+rVV10": [3.43, 4.36], "PBEsol": [3.08, 4.98], "LDA": [3.67, 6.31]}}, "soft_mode_along_a_b_c_per_cm": {"r²SCAN+rVV10": [124, 217, 65], "PBEsol": [54, 131, 65], "LDA": [46, 130, 63]}, "its_share_of_the_ions'_permittivity": {"r²SCAN+rVV10": [0.2, 0.09, 0.18], "PBEsol": [0.12, 0.11, 0.1], "LDA": [0.12, 0.15, 0.2]}, "the_cell's_lowest_and_highest_optical_vibration_per_cm": {"PBEsol": [54, 819]}, "gap_eV": {"r²SCAN+rVV10": 2.48, "PBEsol": 2.17, "LDA": 2.04, "HSE06": 3.62, "dielectric-dependent hybrid": 3.73}, "dielectric-dependent_hybrid's_share_of_exact_exchange": 0.18, "space_group": {"r²SCAN+rVV10": "P1, with a polar distortion", "PBEsol": "P1, with a polar distortion", "LDA": "P1, with a polar distortion"}, "a_b_c_A": {"r²SCAN+rVV10": [3.925, 3.943, 3.925], "PBEsol": [3.92, 3.944, 3.919], "LDA": [3.883, 3.893, 3.883]}, "angles_deg": {"r²SCAN+rVV10": [90.0, 89.8, 90.1], "PBEsol": [89.9, 89.9, 90.2], "LDA": [89.9, 89.8, 90.2]}, "volume_per_formula_unit_A3": {"r²SCAN+rVV10": 60.75, "PBEsol": 60.57, "LDA": 58.69}, "mean_polar_shift_of_Ti_along_a_b_c_A": {"r²SCAN+rVV10": [-0.055, -0.058, 0.041], "PBEsol": [-0.064, -0.069, 0.052], "LDA": [-0.045, -0.041, 0.032]}, "polarisation_of_the_ions'_shifts_by_formal_charges_uC_per_cm2": {"r²SCAN+rVV10": 12.2, "PBEsol": 15.2, "LDA": 9.8}, "mean_angle_at_the_anions_that_join_octahedra_deg": {"r²SCAN+rVV10": 167.1, "PBEsol": 165.5, "LDA": 165.9}, "what_explains_them_in_r²SCAN+rVV10": {"by_element": {"Sr": {"mean_bond_A": 2.717, "shortest_bond_A": 2.484, "coordination": 10.5, "largest_shift_A": 0.15, "mean_PBEsol_born_charge_along_a_b_c_e": [2.52, 2.56, 2.53]}, "Ti": {"mean_bond_A": 1.946, "shortest_bond_A": 1.789, "coordination": 5.7, "largest_shift_A": 0.15, "mean_PBEsol_born_charge_along_a_b_c_e": [6.54, 6.14, 6.63]}, "In": {"mean_bond_A": 2.09, "shortest_bond_A": 2.066, "coordination": 6.0, "largest_shift_A": 0.08, "mean_PBEsol_born_charge_along_a_b_c_e": [4.18, 3.42, 4.17]}, "O": {"largest_shift_A": 0.44, "mean_PBEsol_born_charge_along_a_b_c_e": [-2.99, -2.8, -3.02]}, "F": {"largest_shift_A": 0.44, "mean_PBEsol_born_charge_along_a_b_c_e": [-1.35, -2.36, -1.38]}}, "framework's_bonds": {"ideal": 48, "lost": 0, "new": 0}, "valence_edge": {"over_the_mean_potential_at_the_oxygen_cores_eV": 122.18, "elements'_shares": {"O": 0.97}}, "conduction_edge": {"over_the_mean_potential_at_the_oxygen_cores_eV": 124.66, "elements'_shares": {"Ti": 0.92, "O": 0.05}}}, "changes": {"from": "perovskite SrTiO₃, stress-free", "1000 over the mean static permittivity": {"r²SCAN+rVV10": 7.2, "PBEsol": 7.8, "LDA": 6.7, "methods_agree_on_the_sign": "yes"}, "the permittivity between fields of ±1 MV/cm along the most polarisable axis": {"r²SCAN+rVV10": -45.0, "PBEsol": -60.0, "LDA": -16.0, "methods_agree_on_the_sign": "yes"}, "the gap, in eV": {"r²SCAN+rVV10": 0.1, "PBEsol": 0.05, "LDA": 0.06, "HSE06": 0.13, "dielectric-dependent hybrid": 0.31, "methods_agree_on_the_sign": "yes"}}, "r²SCAN+rVV10_structure": {"cell_A": [[7.851, -0.009, 0.011], [-0.009, 7.885, 0.003], [0.011, 0.003, 7.851]], "fractional_positions": {"Sr": "0.9910 0.0003 0.0070; 0.9899 0.9981 0.4975; 0.9960 0.4983 0.0080; 0.9871 0.4949 0.4890; 0.5078 0.9931 0.0141; 0.5024 0.9936 0.4980; 0.5036 0.4975 0.0078; 0.5025 0.4944 0.4977", "Ti": "0.2471 0.2392 0.2560; 0.2390 0.2658 0.7532; 0.2455 0.7411 0.2519; 0.7465 0.2457 0.2524; 0.7398 0.2419 0.7531; 0.7465 0.7446 0.2538; 0.7526 0.7397 0.7540", "In": "0.2481 0.7442 0.7477", "O": "0.2469 0.2794 0.9944; 0.0010 0.2593 0.2518; 0.2443 0.0071 0.2168; 0.2573 0.2162 0.4978; 0.0056 0.2135 0.7468; 0.2651 0.7253 0.0109; 0.9999 0.7434 0.2390; 0.2570 0.5018 0.2791; 0.2420 0.7942 0.4870; 0.9891 0.7959 0.7611; 0.2143 0.4871 0.7098; 0.7551 0.2467 0.9994; 0.5021 0.2455 0.2440; 0.7567 0.0032 0.2544; 0.7488 0.2591 0.4980; 0.5027 0.2831 0.7510; 0.7185 0.0075 0.7441; 0.7405 0.7569 0.0013; 0.5042 0.7590 0.2610; 0.7440 0.5011 0.2435; 0.7637 0.7454 0.4969; 0.5132 0.7221 0.7351; 0.7857 0.5020 0.7560", "F": "0.2970 0.0128 0.7797"}}, "notes_on_the_results": {"doubts": ["In r²SCAN+rVV10, PBEsol and the LDA a field of 1 MV/cm seems to switch the cell to another polarisation or form, which may even lie slightly lower, so the permittivity between the fields includes that jump, and may not be reversible.", "In r²SCAN+rVV10, PBEsol and the LDA the cell is polar, so its permittivity may be a frozen ferroelectric's, and far from that at room temperature."]}, "run_times": ["a search with the learned potential PET-MAD (40 atoms): 404 s on 16 vCPUs (AMD EPYC).", "PBEsol relaxation in VASP, 4 runs (40 atoms): 455 to 638 s each on 32 vCPUs (AMD EPYC, Intel Xeon).", "PBEsol forces on displaced atoms in VASP, 13 runs (40 atoms): 1,261 to 2,528 s each on 32 vCPUs (AMD EPYC, Intel Xeon).", "r²SCAN+rVV10 relaxation in VASP, 2 runs (40 atoms): 829 to 1,813 s each on 32 vCPUs (AMD EPYC).", "PBEsol permittivity and Born charges by perturbation theory in VASP, 2 runs (40 atoms): 2,468 to 2,964 s each on 32 vCPUs (Intel Xeon).", "r²SCAN+rVV10 forces on displaced atoms in VASP, 10 runs (40 atoms): 940 to 1,664 s each on 32 vCPUs (AMD EPYC, Intel Xeon).", "r²SCAN+rVV10 relaxation under constant forces in VASP, 9 runs (40 atoms): 1,323 to 2,156 s each on 32 vCPUs (AMD EPYC, Intel Xeon).", "r²SCAN+rVV10 levels on a fine mesh in VASP (40 atoms): 1,126 s on 32 vCPUs (AMD EPYC).", "PBEsol relaxation under constant forces in VASP, 3 runs (40 atoms): 651 to 1,246 s each on 32 vCPUs (AMD EPYC, Intel Xeon).", "PBEsol levels on a fine mesh in VASP, 2 runs (40 atoms): 770 to 1,290 s each on 32 vCPUs (AMD EPYC).", "LDA relaxation in VASP (40 atoms): 473 s on 32 vCPUs (Intel Xeon).", "LDA forces on displaced atoms in VASP, 3 runs (40 atoms): 807 to 2,039 s each on 32 vCPUs (AMD EPYC).", "LDA permittivity and Born charges by perturbation theory in VASP (40 atoms): 8,124 s on 32 vCPUs (AMD EPYC).", "LDA relaxation under constant forces in VASP, 3 runs (40 atoms): 579 to 1,214 s each on 32 vCPUs (AMD EPYC).", "LDA levels on a fine mesh in VASP (40 atoms): 721 s on 32 vCPUs (AMD EPYC).", "HSE06 single point in VASP (40 atoms): 1,413 s on 32 vCPUs (AMD EPYC).", "dielectric-dependent hybrid single point in VASP (40 atoms): 1,209 s on 32 vCPUs (AMD EPYC)."]}